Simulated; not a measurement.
{"layers_of": "N(CH3)2", "formula": "C2H6N", "series": "Only the coverage changes.", "face": "HfN(100)", "about": "Part of a network of reactions for the thermal atomic layer deposition of HfN on itself. The slab was cut from the crystal at rev-vdW-DF2's lattice (a = 4.529 Å), and is 6.9 Å thick, with its lowest 50% of atoms held and Hf and N outermost. In rev-vdW-DF2 it had the lowest surface energy of 6 endings with the film's own formula, of 6 low-index faces that aren't polar, each in its smallest cell. In rev-vdW-DF2's tests of this slab with Cl, CO and an adatom, a finer k-mesh than the energies' moved an energy of adsorption by up to 0.02 eV (1.1%), a wider cell (where the site was the same) by 0.01 eV (0.6%), and more held layers by 0.07 eV (3.0%), where the percentages are of those energies' mean size. Its low work function can bring the program's warning of density in the vacuum, but 7.5 Å more vacuum moved the energies of NH₃, NH₂ and Br by at most 0.001 eV (0.1% of their binding). Vibrations are taken on a rigid slab, so by the reduced mass the stretch of a bond to one of its N, other than H's, can be a quarter or more too low.", "method": "Plane-wave PAW DFT in our DFT code. rev-vdW-DF2 made the structures and vibrations, from starts that learned potentials proposed, and r²SCAN+rVV10, optB88-vdW and RPBE are single points on those structures. optB88-vdW is close kin to rev-vdW-DF2, so their agreement shows little. RPBE has no dispersion, so it binds large fragments too weakly, to the slab and to each other. A star marks what is adsorbed. Energies are electronic, with no zero-point energy unless they say so. PET-MAD ran with D3 dispersion. The slab is Hf40N40, with its lowest 40 atoms held, in a cell of 1.03 nm² by 25 Å, with a dipole correction. Its k-mesh is 2×2 shifted for structures and 3×3 for energies, which are extrapolated from a Gaussian smearing of 0.2 eV. Each energy had a search for lower electronic states. rev-vdW-DF2's also tested for a magnet, and the other methods have spin only where it found one. Each layer is the lowest that was found with every copy whole and touching the slab, and with no atom of the slab over about 1.8 Å from its site. It has to repeat with the cell, so an order that doesn't fit is missed. Copies may not come within bonding distance, of about 1.25 single bonds, except by metal, Si or B atoms, or as bare P. Nothing here tests a layer against breaking up, or against a compound of the film.", "known_errors": ["Against 9 binding energies of H, O and small molecules on Ru, Rh and Ir, derived from measurements, the mean absolute error was 0.33 eV (29% of the mean size) in rev-vdW-DF2, 0.49 (43%) in r²SCAN+rVV10, 0.33 (29%) in optB88-vdW and 0.29 (25%) in RPBE. In rev-vdW-DF2, all of them were too strong. RPBE's error is mostly that of NH₃ and two alkanes, which it binds too weakly or not at all. In rev-vdW-DF2, 7 differences between them of over 0.2 eV (0.61 on average) were 25% off, and 100% had the right sign. So rev-vdW-DF2 missed our pass mark (0.2 eV and 25%, with differences under 50% off and 85% right in sign). Trends between faces are barely tested. No measured case had a halogen, a precursor or a large ligand, or was on Mo or a compound.", "Against the 7 densest layers seen in vacuum on Ru and Rh, the mean absolute error was 0.10 of a layer (17% of the mean size) in rev-vdW-DF2, 0.14 (23%) in r²SCAN+rVV10, 0.10 (17%) in optB88-vdW and 0.08 (14%) in RPBE. Ours end where one more molecule binds by under 30 kT, partly at assumed temperatures, and Cl's and Br's were 56% and 31% too dense in rev-vdW-DF2, though slow sticking may limit the measured ones. Against 2 measured falls of binding with coverage on Ru, the mean absolute error was 0.18 eV (41% of the mean size) in rev-vdW-DF2, 0.15 (34%) in r²SCAN+rVV10, 0.18 (40%) in optB88-vdW and 0.07 (16%) in RPBE. So rev-vdW-DF2 met our pass mark (20% in the layers, and 0.2 eV and 50% in the falls). No measured case was of a large ligand, or on Mo or a compound.", "For 42 random fragments and faces, a search twice as long from another seed differed by 0.010 eV a copy on average over 216 counts (4% of their mean change with coverage), and 0.24 at worst, where no atom of the slab had moved by over 0.8 Å. Where one had, it was 0.037 eV a copy on average over 69 counts (11% of their mean change with coverage), and 0.23 at worst.", "In 54 random cases with no spin in the narrower cells, VASP's r²SCAN+rVV10 gave the changes in a copy's mean energy with coverage within 0.011 eV of this program's on average (2.4% of their mean size), and 0.05 eV at worst."], "search": "At each count the learned potential PET-MAD began 48 to 96 relaxations, of ordered and random arrangements and of changes to the lowest. Another learned potential also ranked the lowest, with short anneals. DFT relaxed up to 5 of each count, and a lower one may exist.", "reaction": "2 CH4(g) + NH3(g) → N(CH3)2* + 2.5 H2(g)", "how_to_read": "A further copy's energy is the mean for those added since the row before. Structures have z from the clean slab's highest atom, and leave out H. Distances between copies leave out H.", "clean_face_in_rev-vdW-DF2": {"sides_Å": [[10.13, 0.0], [0.0, 10.13]], "repeats_of_its_smallest_cell": 10, "work_function_eV": 2.87, "highest_atoms_Å": "Hf 6.09 7.09 -2.32; Hf 7.10 4.05 -2.32; Hf 8.11 1.01 -2.32; Hf 3.05 6.08 -2.32; Hf 4.06 3.04 -2.32; Hf 5.07 0.00 -2.32; Hf 0.01 5.06 -2.32; Hf 1.02 2.03 -2.32; Hf 2.03 9.12 -2.32; Hf 9.12 8.10 -2.32; N 7.10 9.12 -2.30; N 8.11 6.08 -2.30; N 9.13 3.04 -2.30; N 4.06 8.10 -2.30; N 5.07 5.06 -2.30; N 6.09 2.03 -2.30; N 1.02 7.09 -2.30; N 2.03 4.05 -2.30; N 3.05 1.01 -2.30; N 0.01 0.00 -2.30; Hf 7.10 9.11 -0.14; Hf 8.11 6.08 -0.14; Hf 9.12 3.04 -0.14; Hf 4.06 8.10 -0.14; Hf 5.07 5.06 -0.14; Hf 6.09 2.02 -0.14; Hf 1.02 7.09 -0.14; Hf 2.03 4.05 -0.14; Hf 3.05 1.01 -0.14; Hf 0.01 0.00 -0.14; N 6.09 7.09 0.00; N 7.10 4.05 0.00; N 8.11 1.01 0.00; N 3.05 6.08 0.00; N 4.06 3.04 0.00; N 5.07 0.00 0.00; N 0.01 5.06 0.00; N 1.02 2.02 0.00; N 2.04 9.11 0.00; N 9.13 8.10 0.00"}, "layers": [{"copies": 1, "per_nm²": 1.0, "each_further_copy_eV": {"rev-vdW-DF2": 0.61, "r²SCAN+rVV10": 0.6, "optB88-vdW": 0.42, "RPBE": 1.51, "range": "1.09 eV, 139% of their mean size (0.19 eV without RPBE)", "signs": "agree"}, "in_rev-vdW-DF2": {"copies_by_their_bonds": {"N to 1 Hf": 1}, "bonds_to_the_slab_Å": {"N–Hf": "2.09"}, "mean_bader_charge_e": -0.64, "work_function_eV": 2.93, "largest_move_of_a_slab_atom_Å": 0.29, "structure_Å": "C 5.72 3.16 3.06; N 6.09 2.03 2.24; C 6.46 0.90 3.06"}}, {"copies": 2, "per_nm²": 1.9, "each_further_copy_eV": {"rev-vdW-DF2": 0.52, "r²SCAN+rVV10": 0.51, "optB88-vdW": 0.31, "RPBE": 1.58, "range": "1.27 eV, 174% of their mean size (0.21 eV without RPBE)", "signs": "agree"}, "mean_of_all_copies_eV": {"rev-vdW-DF2": 0.57, "r²SCAN+rVV10": 0.55, "optB88-vdW": 0.36, "RPBE": 1.54}, "in_rev-vdW-DF2": {"copies_by_their_bonds": {"N to 1 Hf": 2}, "bonds_to_the_slab_Å": {"N–Hf": "2.09"}, "to_the_nearest_other_copy_Å": "3.60", "mean_bader_charge_e": -0.62, "work_function_eV": 2.99, "largest_move_of_a_slab_atom_Å": 0.28, "structure_Å": "C 1.47 5.19 3.00; N 2.03 4.10 2.23; C 2.31 2.95 3.06; C 3.81 9.17 3.08; N 4.07 8.03 2.23; C 4.62 6.93 2.99"}}, {"copies": 3, "per_nm²": 2.9, "each_further_copy_eV": {"rev-vdW-DF2": 0.44, "r²SCAN+rVV10": 0.43, "optB88-vdW": 0.2, "RPBE": 1.53, "range": "1.33 eV, 205% of their mean size (0.24 eV without RPBE)", "signs": "agree"}, "mean_of_all_copies_eV": {"rev-vdW-DF2": 0.52, "r²SCAN+rVV10": 0.51, "optB88-vdW": 0.31, "RPBE": 1.54}, "in_rev-vdW-DF2": {"copies_by_their_bonds": {"N to 1 Hf": 3}, "bonds_to_the_slab_Å": {"N–Hf": "2.09"}, "to_the_nearest_other_copy_Å": "3.61 to 3.85", "mean_bader_charge_e": -0.61, "work_function_eV": 3.06, "largest_move_of_a_slab_atom_Å": 0.31, "structure_Å": "C 8.34 4.91 3.03; N 8.11 6.09 2.23; C 7.57 7.18 3.02; C 2.58 2.95 3.02; N 2.04 4.04 2.23; C 1.81 5.22 3.03; C 0.73 -0.95 3.09; N 0.01 0.00 2.26; C -0.70 0.95 3.09"}}, {"copies": 4, "per_nm²": 3.9, "each_further_copy_eV": {"rev-vdW-DF2": 0.5, "r²SCAN+rVV10": 0.43, "optB88-vdW": 0.26, "RPBE": 1.93, "range": "1.67 eV, 214% of their mean size (0.24 eV without RPBE)", "signs": "agree"}, "mean_of_all_copies_eV": {"rev-vdW-DF2": 0.52, "r²SCAN+rVV10": 0.49, "optB88-vdW": 0.3, "RPBE": 1.64}, "in_rev-vdW-DF2": {"copies_by_their_bonds": {"N to 1 Hf": 4}, "bonds_to_the_slab_Å": {"N–Hf": "2.09"}, "to_the_nearest_other_copy_Å": "3.47", "mean_bader_charge_e": -0.6, "work_function_eV": 3.11, "largest_move_of_a_slab_atom_Å": 0.29, "structure_Å": "C 8.54 -0.40 2.84; N 7.30 -0.79 2.23; C 6.19 -0.58 3.14; C 2.61 0.10 3.14; N 2.83 1.21 2.23; C 2.43 2.45 2.84; C 5.52 5.97 3.14; N 5.30 4.87 2.23; C 5.69 3.62 2.84; C 9.71 6.47 2.85; N 10.96 6.87 2.23; C 12.07 6.65 3.14"}}, {"copies": 5, "per_nm²": 4.9, "each_further_copy_eV": {"rev-vdW-DF2": 0.68, "r²SCAN+rVV10": 0.58, "optB88-vdW": 0.47, "RPBE": 2.4, "range": "1.93 eV, 187% of their mean size (0.21 eV without RPBE)", "signs": "agree"}, "mean_of_all_copies_eV": {"rev-vdW-DF2": 0.55, "r²SCAN+rVV10": 0.51, "optB88-vdW": 0.33, "RPBE": 1.79}, "in_rev-vdW-DF2": {"copies_by_their_bonds": {"N to 1 Hf": 5}, "bonds_to_the_slab_Å": {"N–Hf": "2.09 to 2.10"}, "to_the_nearest_other_copy_Å": "3.24 to 3.39", "mean_bader_charge_e": -0.59, "work_function_eV": 3.08, "largest_move_of_a_slab_atom_Å": 0.31, "structure_Å": "C 10.72 -0.72 3.17; N 10.08 0.17 2.23; C 9.51 1.31 2.93; C 5.95 0.86 3.09; N 6.13 2.04 2.26; C 6.32 3.20 3.11; C 8.73 5.69 3.23; N 8.06 6.44 2.19; C 7.58 7.72 2.69; C 1.87 4.61 3.30; N 2.15 3.71 2.20; C 2.68 2.44 2.66; C 4.68 6.29 2.53; N 4.19 7.61 2.18; C 3.83 8.39 3.35"}}, {"copies": 6, "per_nm²": 5.8, "each_further_copy_eV": {"rev-vdW-DF2": 2.56, "r²SCAN+rVV10": 2.39, "optB88-vdW": 2.43, "RPBE": 5.01, "range": "2.62 eV, 85% of their mean size (0.17 eV without RPBE)", "signs": "agree"}, "mean_of_all_copies_eV": {"rev-vdW-DF2": 0.89, "r²SCAN+rVV10": 0.82, "optB88-vdW": 0.68, "RPBE": 2.33}, "in_rev-vdW-DF2": {"copies_by_their_bonds": {"N to 1 Hf": 4, "C to 1 Hf; N to 1 Hf": 2}, "bonds_to_the_slab_Å": {"C–Hf": "2.74 to 2.85", "N–Hf": "2.08 to 2.15"}, "to_the_nearest_other_copy_Å": "2.92 to 3.17", "mean_bader_charge_e": -0.58, "work_function_eV": 3.1, "largest_move_of_a_slab_atom_Å": 0.37, "structure_Å": "C 10.59 9.21 2.38; N 10.96 7.82 2.19; C 10.97 7.15 3.48; C 4.71 6.43 2.95; N 5.21 5.26 2.24; C 5.95 4.43 3.17; C 9.07 4.20 2.93; N 8.82 2.97 2.20; C 8.41 1.88 3.05; C 4.51 11.73 2.60; N 3.57 10.81 2.06; C 3.77 9.47 2.56; C 1.43 2.42 3.05; N 1.93 3.55 2.29; C 2.49 4.45 3.27; C 7.79 7.30 2.43; N 7.26 8.64 2.21; C 6.99 9.27 3.50"}}, {"copies": 7, "per_nm²": 6.8, "each_further_copy_eV": {"rev-vdW-DF2": 4.79, "r²SCAN+rVV10": 4.69, "optB88-vdW": 4.72, "RPBE": 7.18, "range": "2.49 eV, 47% of their mean size (0.10 eV without RPBE)", "signs": "agree"}, "mean_of_all_copies_eV": {"rev-vdW-DF2": 1.44, "r²SCAN+rVV10": 1.38, "optB88-vdW": 1.26, "RPBE": 3.02}, "in_rev-vdW-DF2": {"copies_by_their_bonds": {"C to 1 Hf; H to 1 Hf (×2); N to 1 Hf": 2, "N to 1 Hf": 2, "H to 1 Hf; N to 1 Hf": 2, "N to 2 Hf": 1}, "bonds_to_the_slab_Å": {"C–Hf": "2.57 to 2.65", "H–Hf": "2.12 to 2.32", "N–Hf": "2.09 to 2.38"}, "to_the_nearest_other_copy_Å": "2.84 to 2.99", "mean_bader_charge_e": -0.59, "work_function_eV": 2.98, "largest_move_of_a_slab_atom_Å": 0.46, "structure_Å": "C 8.00 2.74 2.24; N 6.62 2.34 2.23; C 6.26 2.06 3.63; C 0.17 7.60 3.19; N 1.07 6.79 2.40; C 1.83 6.07 3.42; C 2.87 2.41 2.53; N 2.14 3.52 2.04; C 0.82 3.52 2.61; C 8.26 5.28 3.62; N 7.90 6.09 2.45; C 7.10 7.14 3.07; C 4.78 9.89 2.73; N 3.65 9.61 1.86; C 2.58 9.35 2.81; C 4.32 6.86 2.30; N 4.75 5.53 2.11; C 4.85 4.78 3.34; C 10.08 10.77 3.52; N 9.62 10.34 2.20; C 8.27 9.84 2.39"}}, {"copies": 8, "per_nm²": 7.8, "each_further_copy_eV": {"rev-vdW-DF2": 7.57, "r²SCAN+rVV10": 7.69, "optB88-vdW": 7.56, "RPBE": 9.83, "range": "2.27 eV, 28% of their mean size (0.13 eV without RPBE)", "signs": "agree"}, "mean_of_all_copies_eV": {"rev-vdW-DF2": 2.21, "r²SCAN+rVV10": 2.16, "optB88-vdW": 2.05, "RPBE": 3.87}, "in_rev-vdW-DF2": {"copies_by_their_bonds": {"C to 1 Hf; H to 1 Hf (×2); N to 1 Hf": 3, "C to 1 Hf; H to 1 Hf; N to 2 Hf": 2, "C to 1 Hf; N to 1 Hf": 2, "N to 1 Hf": 1}, "bonds_to_the_slab_Å": {"C–Hf": "2.47 to 2.82", "H–Hf": "2.12 to 2.31", "N–Hf": "2.08 to 2.63"}, "to_the_nearest_other_copy_Å": "2.65 to 2.86", "mean_bader_charge_e": -0.59, "work_function_eV": 2.86, "largest_move_of_a_slab_atom_Å": 0.7, "structure_Å": "C 2.34 1.63 3.83; N 2.32 0.84 2.58; C 2.03 -0.45 3.18; C 6.43 7.54 2.39; N 5.62 8.57 1.81; C 5.16 9.49 2.81; C 5.63 5.18 3.65; N 5.12 4.88 2.31; C 3.78 4.35 2.49; C 8.64 5.53 2.34; N 9.51 6.63 2.13; C 9.41 7.45 3.34; C 9.62 2.98 3.69; N 10.00 3.06 2.28; C 11.26 3.68 2.20; C 1.75 6.40 3.81; N 2.01 6.81 2.43; C 3.33 7.32 2.38; C 5.14 1.99 3.37; N 5.94 2.10 2.18; C 7.20 2.67 2.57; C 9.46 10.18 2.22; N 8.10 9.86 2.40; C 7.83 9.95 3.85"}}], "denser_layers": "The search stopped once further copies bound over 3.5 eV more weakly than a lone one on PET-MAD. Beyond 6 in the cell further copies bind over 3.5 eV more weakly than a lone one in rev-vdW-DF2, so those rows are forced packings. A real layer may saturate well before that.", "whether_the_methods_agree_on_further_copies": {"margin_eV": 0.05, "on_each_member's_sign": {"agree": 8, "disagree": 0}, "on_each_pair's_order": {"agree": 21, "disagree": 3, "too_close_to_tell": 4}}, "run_times": ["a search for a fragment's layers with the learned potential PET-MAD (152 atoms): 3,873 s on 16 vCPUs (AMD EPYC).", "anneals by molecular dynamics, and relaxations with a learned potential, and not DFT, 8 runs (89 to 152 atoms): 97 to 135 s each on one shared H100.", "relaxations with a learned potential, and not DFT, 8 runs (89 to 152 atoms): 2 to 3 s each on one shared H100.", "rev-vdW-DF2 relaxation of a slab in our DFT code, 34 runs (80 to 152 atoms): 41 to 922 s each on 16 vCPUs (AMD EPYC, Intel Xeon).", "rev-vdW-DF2 single point on a slab in our DFT code, with a search for lower electronic states, 10 runs (80 to 152 atoms): 50 to 911 s each on 16 vCPUs (AMD EPYC, Intel Xeon).", "r²SCAN+rVV10 single point on a slab in our DFT code, with a search for lower electronic states, 9 runs (80 to 152 atoms): 185 to 492 s each on 16 vCPUs (AMD EPYC, Intel Xeon).", "optB88-vdW single point on a slab in our DFT code, with a search for lower electronic states, 9 runs (80 to 152 atoms): 68 to 175 s each on 16 vCPUs (AMD EPYC, Intel Xeon).", "RPBE single point on a slab in our DFT code, with a search for lower electronic states, 9 runs (80 to 152 atoms): 60 to 306 s each on 16 vCPUs (AMD EPYC, Intel Xeon)."]}